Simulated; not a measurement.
{"molecule": "SnBrI2", "what": "The cross section and rate for the ionisation of bromodiiodotin by electrons, with its polarisability, in the gas", "formula": "BrI2Sn", "about": "Each species is calculated as one molecule in vacuum, in its lowest form found. Molecules are chosen to fill series, and some have never been made.", "series": ["The ions of MBrI2, in the gas", "The ions of SnI2X, in the gas", "The ions of SnBrX2, in the gas", "The ions of SnBrₙI2, in the gas", "The ions of SnBr₃₋ₙIₙ, in the gas", "The ions of SnBrIₙ, in the gas"], "method": {"structure": "The lowest form found of the neutral, a doublet, from starts that the learned potential OrbMol-v2 proposed. It was relaxed in ωB97X-D3(BJ), in PySCF.", "cross_section": "The binary-encounter-Bethe (BEB) model of Kim and Rudd (Phys. Rev. A 50, 3954), a formula with no fitted constant, on the binding and kinetic energies of Hartree–Fock orbitals from PySCF 2.15.1. Those are in def2-TZVP. The level with the largest share (89%) of the orbital that ωB97X-D3(BJ)'s ion lacks is moved to ωB97M-V's vertical ionisation energy, as is any that lies above that, and the others keep Hartree–Fock's energies, which are often too deep. The rates depend strongly on those levels, so they're rougher than the peak. It's the total over all the ions that a collision gives, but leaves out excitation followed by autoionisation. Orbitals of like energies are listed together. Atoms beyond Ne have that basis uncontracted, and SBKJC core potentials, after Huo and Kim (Chem. Phys. Lett. 319, 576). Ionisation from those cores is left out.", "on_G₀W₀'s_levels": "The same sum, on ωB97X-D3(BJ)'s orbitals in that basis, with their binding energies from PySCF's G₀W₀ (density-fitted, by analytic continuation), and with no level moved. Each estimates a band of the photoelectron spectrum, without spin–orbit coupling, though beyond about 20 eV a real band often breaks up into satellites. Levels that DFT puts deeper than 40 eV only keep DFT's energies, and are marked so. A level's make-up is Löwdin's, in the free atoms' orbitals. Each spin has levels of its own, which only roughly stand for the ion's multiplets.", "dipole_and_polarisability": "ωB97M-V without its VV10 term, in PySCF, with all electrons in x2c-TZVPPall and diffuse functions. The polarisability is the electronic part alone, from the dipole in small static fields."}, "checks_against_measurements": ["On 13 measured peak cross sections of main-group molecules (etchants, CO2 and halides of Si, Ga, Ge and Sn), BEB on Hartree–Fock's levels is off by a mean of 1.54 Å² (20.6%), and it misses the limits that were set beforehand (20% in values, 50% in their differences, and 85% of those with the right sign). Its mean signed error is -9.8%, and its largest is 3.71 Å². Its differences between related molecules are 38% off, and 10 of the 11 that are clearly not zero have the right sign. On those 13, BEB on G₀W₀'s levels is off by 22.7%, and misses the limits too. On 7 more (alcohols, oxides of nitrogen and C2H2), which are too few to judge, the two are off by 12.5% and 20.6%, or 16.1% and 19.5% with a rough value for SiMe4.", "The rates, and the cross sections away from the peak, aren't checked.", "On 240 measured photoelectron bands up to 20 eV, of 50 small closed-shell molecules with no metal (matched in order), G₀W₀ is off by a mean of 0.24 eV (1.6%) and at most 1.0 eV, which passes the limit of 3% that was set beforehand. On 58 measured first bands of closed shells, many with heavy atoms, G₀W₀ is off by a mean of 0.15 eV (1.3%) and at most 0.5 eV, which passes the limit of 3% that was set beforehand. Radicals' aren't checked.", "On 16 measured polarisabilities (of hydrides, halides, three metallocenes and OsO4), ωB97M-V is off by a mean of 0.31 Å³ (3.6%), which passes the limit of 6% that was set beforehand, as do its trends. It had no case like this one, so this counts as unchecked."], "vertical_ionisation_energy_eV": {"ωB97M-V": 8.54, "PBE0-D3(BJ)": 8.43, "r²SCAN-D4": 8.43, "B2GP-PLYP-D3(BJ)": 8.39, "CCSD(T)": 8.38}, "Hartree–Fock_orbitals_[binding_eV,kinetic_eV,electrons]": [[9.3, 14.3, 1, "moved to the ionisation energy"], [10.4, 13.5, 3], [10.7, 13.8, 3], [10.9, 12.9, 1], [11.1, 15.9, 1], [11.3, 13.4, 1], [11.6, 16.4, 1], [11.9, 15.6, 1], [12.5, 14.0, 3], [12.9, 13.1, 1], [13.2, 15.0, 1], [16.4, 11.2, 1], [17.5, 10.5, 1], [24.5, 10.2, 2], [25.0, 9.4, 2], [28.1, 12.6, 2]], "BEB_cross_section_Å²": {"10 eV": 0.22, "12 eV": 1.51, "15 eV": 5.03, "20 eV": 9.81, "30 eV": 15.0, "50 eV": 17.8, "70 eV": 17.5, "100 eV": 16.0, "200 eV": 11.5, "500 eV": 6.29, "1000 eV": 3.7}, "its_peak": {"eV": 55, "Å²": 17.9}, "BEB_rate_coefficient_for_Maxwellian_electrons_m³_per_s": {"kT = 2 eV": {"value": 8.3e-16, "with_the_methods'_highest_and_lowest_ionisation_energies": [8.3e-16, 8.6e-16]}, "kT = 3 eV": {"value": 6.2e-15, "with_the_methods'_highest_and_lowest_ionisation_energies": [6.2e-15, 6.3e-15]}, "kT = 5 eV": {"value": 3.6e-14, "with_the_methods'_highest_and_lowest_ionisation_energies": [3.6e-14, 3.6e-14]}, "kT = 10 eV": {"value": 1.6e-13, "with_the_methods'_highest_and_lowest_ionisation_energies": [1.6e-13, 1.6e-13]}}, "on_G₀W₀'s_levels": {"G₀W₀_levels_[binding_eV,kinetic_eV,electrons,make-up]": [[8.7, 14.8, 1, "42% I 5p, 23% Sn 5p"], [10.0, 13.8, 3, "96% I 5p"], [10.2, 14.3, 3, "82% I 5p"], [10.4, 13.7, 1, "73% I 5p, 23% Br 4p"], [10.6, 13.9, 1, "69% I 5p, 27% Br 4p"], [10.6, 16.4, 1, "61% Br 4p, 35% I 5p"], [10.9, 16.4, 1, "67% Br 4p, 32% I 5p"], [11.2, 14.5, 1, "63% Br 4p, 22% I 5p"], [11.5, 13.6, 1, "52% Br 4p, 24% I 5p"], [11.8, 13.1, 1, "48% I 5p, 28% Br 4p"], [12.0, 14.3, 1, "44% Br 4p, 33% I 5p"], [12.1, 12.9, 1, "61% I 5p"], [12.4, 14.9, 1, "50% Br 4p, 29% I 5p"], [15.5, 11.1, 1, "41% Sn 5s, 25% I 5p"], [16.0, 10.7, 1, "48% Sn 5s, 22% I 5p"], [21.3, 10.2, 3, "86% I 5s"], [21.7, 9.6, 1, "81% I 5s"], [24.0, 12.7, 2, "86% Br 4s"]], "BEB_cross_section_Å²": {"10 eV": 0.187, "12 eV": 2.13, "15 eV": 6.14, "20 eV": 11.3, "30 eV": 16.9, "50 eV": 19.7, "70 eV": 19.2, "100 eV": 17.4, "200 eV": 12.5, "500 eV": 6.77, "1000 eV": 3.97}, "its_peak": {"eV": 53, "Å²": 19.7}, "BEB_rate_coefficient_for_Maxwellian_electrons_m³_per_s": {"kT = 2 eV": 1e-15, "kT = 3 eV": 7.5e-15, "kT = 5 eV": 4.2e-14, "kT = 10 eV": 1.8e-13}, "agreement": "Its first level, at 8.73 eV, is 1% above ωB97M-V's vertical ionisation energy without its spin–orbit shift. Its peak is 10% above that on Hartree–Fock's levels, and its rate at kT = 3 eV is 22% above theirs."}, "in_ωB97M-V": {"dipole_moment_D": 1.41, "mean_polarisability_Å³": 21.1}, "atoms_in_ωB97X-D3(BJ)_Å": "Sn 0.000 0.000 0.000; Br 2.042 1.216 0.664; I -1.231 1.467 -1.826; I 0.749 -2.303 -1.066", "run_times": ["ωB97X-D3(BJ) relaxations of a neutral species, with its vibrations, and its single points in four functionals and with spin–orbit coupling, and its ions at that structure, its Hartree–Fock orbitals and its dipole in small fields, in PySCF (4 atoms): 611 s on 8 vCPUs (AMD EPYC).", "ωB97X-D3(BJ) single points of a neutral and its cation, with the neutral's Hartree–Fock orbitals and G0W0 levels, in PySCF (4 atoms): 150 s on 8 vCPUs (AMD EPYC)."]}